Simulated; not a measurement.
{"formula": "SrAl2O4", "space_group": "Ama2", "property": "Bader charges", "method": {"name": "r²SCAN, with Bader's analysis of the density", "program": "our DFT code", "known_error": "In our tests on over 100 crystals, our DFT code's and VASP's mean charges of an element differed by 0.01 e in the median, and by about 0.3 e at most, in perchlorates, where our DFT code's match a calculation with all the electrons."}, "notes": ["A Bader charge is not an oxidation state: in a salt it's usually smaller, and in an alloy it also counts how the atoms share the space.", "Our own script averages the atoms' charges, and gives any maximum of the density on a bond between two like atoms of a non-metal or metalloid to those atoms.", "The remaining notes are on the crystal's structure and ground state.", "The gap in r²SCAN is typically 20 to 30% too narrow, by our tests."], "caution": "The crystal's structure or ground state is in some doubt; see the notes after the results.", "values": {"mean_charges_e": {"Sr": 1.67, "Al": 2.56, "O": -1.7}, "mean_basin_volumes_Å3": {"Sr": 18.2, "Al": 3.5, "O": 17.8}}, "structure": {"cell": {"a": 8.49, "b": 8.859, "c": 5.127}, "sites": [["Sr", "4b", 0.25, 0.0043, 0], ["Al", "8c", 0.054, 0.1744, 0.4664], ["O", "4a", 0, 0, 0.3334], ["O", "4b", 0.25, 0.2033, 0.3744], ["O", "8c", 0.0449, 0.1774, 0.8085]], "relaxed_in": "r²SCAN", "starting_structure": "a calculated one from the Open Quantum Materials Database"}, "ground_state": {"method": "r²SCAN", "program": "our DFT code", "energy_above_hull_meV_per_atom": 15, "magnetic_order": "none"}, "notes_on_the_results": {"notes": ["The remaining notes are on the crystal's structure and ground state.", "The crystal lies 15 meV per atom above another structure of this formula, a measured one (COD 2002284) in space group P2_1."]}, "run_times": {"this_property": ["Our DFT code, r²SCAN single point with Bader charges (14 atoms, 180 k-points): 19 s on 4 vCPUs (AMD EPYC)."]}}